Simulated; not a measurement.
{"material": "amorphous Pb₄₅Nb₂₇Zr₂₀Bi₈ oxide", "nominal_atomic_percent": {"Bi": 3.02, "Nb": 10.21, "O": 62.19, "Pb": 17.01, "Zr": 7.56}, "how_its_cells_were_made": "The learned potential PET-MAD-S 1.6 cooled 6 melts of about 100 atoms (starting temperature 4000 to 4400 K) at 87 to 97 K/ps, with its pressure corrected to DFT's, to 45% of their starting temperature, and then to 300 K in a few ps. VASP, in r²SCAN+rVV10 without spin, then relaxed each glass's atoms and volume at 0 K. Springs kept the hot anions from pairing. So fast a quench leaves more disorder than a real glass has, and the composition may really crystallise or unmix.", "cell": "Number 6 of 6. One cell's values scatter about the glass's.", "atoms_in_the_cell": {"Bi": 3, "Nb": 11, "O": 65, "Pb": 17, "Zr": 8}, "structure": {"method": "A learned potential's quench, last relaxed in r²SCAN+rVV10 by our DFT code.", "cubic_cell_side_angstrom": 12.03, "positions_angstrom": {"Bi": [[2.45, 5.32, 10.62], [0.58, 7.15, 0.78], [6.36, 0.7, 9.5]], "Nb": [[11.68, 0.7, 0.52], [10.08, 5.86, 2.91], [6.35, 9.18, 2.12], [7.03, 3.29, 0.17], [4.1, 3.54, 2.01], [3.35, 2.5, 7.53], [3.42, 5.17, 5.31], [8.12, 10.7, 7.52], [1.55, 0.71, 9.28], [10.93, 10.11, 10.95], [1.34, 10.33, 4.68]], "O": [[0.38, 9.21, 6.25], [4.21, 9.41, 9.27], [7.74, 11.82, 5.91], [1.76, 7.18, 9.48], [6.18, 7.49, 8.42], [5.32, 4.26, 5.61], [2.75, 6.96, 11.94], [8.11, 0.64, 3.46], [6.44, 11.03, 1.93], [8.16, 9.45, 8.99], [1.42, 0.82, 11.06], [1.73, 2.53, 8.58], [10.5, 12.02, 10.85], [4.66, 5.69, 10.26], [0.18, 10.78, 0.23], [11.16, 9.58, 9.09], [6.42, 8.93, 3.97], [3.79, 1.77, 2.61], [2.16, 11.53, 3.43], [9.89, 7.48, 5.97], [7.38, 5.06, 11.94], [10.35, 0.35, 1.74], [4.67, 8.68, 1.63], [1.34, 11.6, 6.17], [10.48, 6.43, 1.19], [4.71, 6.46, 4.36], [0.43, 5.46, 11.6], [11.47, 11.02, 4.24], [11.84, 0.59, 8.48], [7.59, 2.16, 10.81], [1.64, 10.8, 8.83], [7.11, 6.74, 5.68], [2.55, 3.8, 6.34], [3.97, 6.06, 7.11], [1.04, 1.32, 1.64], [5.22, 2.91, 0.4], [6.34, 8.18, 11.32], [7.8, 8.13, 1.62], [10.17, 1.66, 4.7], [6.19, 10.92, 8.0], [3.0, 9.39, 4.89], [10.04, 3.97, 2.56], [3.18, 4.21, 3.64], [8.33, 0.33, 8.72], [3.48, 0.75, 8.69], [4.75, 3.43, 8.29], [0.69, 8.68, 3.75], [7.74, 3.62, 4.64], [11.18, 2.39, 11.86], [7.94, 2.46, 1.55], [7.19, 4.8, 7.97], [2.88, 4.22, 0.82], [11.87, 8.34, 11.28], [7.84, 9.15, 6.37], [10.01, 11.05, 6.82], [6.4, 11.14, 10.8], [8.26, 6.16, 3.49], [2.08, 6.49, 5.12], [3.8, 1.39, 6.09], [10.26, 7.77, 3.57], [9.41, 9.65, 11.8], [5.69, 4.49, 2.52], [8.93, 10.04, 3.86], [11.59, 5.67, 4.0], [0.33, 6.7, 7.1]], "Pb": [[2.07, 1.64, 4.43], [3.76, 10.9, 7.39], [0.25, 3.74, 1.27], [3.0, 7.79, 3.28], [2.32, 7.76, 7.32], [6.21, 11.85, 4.24], [5.16, 6.52, 0.33], [6.83, 2.98, 6.74], [8.16, 0.02, 0.72], [11.55, 6.95, 9.18], [2.55, 9.12, 10.69], [8.38, 6.96, 7.74], [9.99, 1.75, 9.52], [10.79, 9.73, 2.46], [5.48, 8.24, 6.09], [8.55, 7.35, 11.69], [2.92, 0.06, 1.38]], "Zr": [[8.91, 2.53, 3.47], [6.49, 5.29, 4.27], [5.41, 5.58, 8.44], [6.19, 9.33, 9.72], [9.59, 11.77, 4.81], [8.5, 8.15, 4.6], [11.93, 10.72, 7.52], [11.79, 7.34, 5.24]]}}, "density": {"method": "The volume that VASP's r²SCAN+rVV10 gave after the learned potential's quench.", "known_error": "It was 4% from the measured density (root mean square) in 45 oxide glasses and dense films.", "g_per_cm3": 6.62}, "thermal_conductivity": {"method": "Calculated by the harmonic theory of Allen and Feldman, in r²SCAN+rVV10 without spin, by our plane-wave PAW DFT code. That relaxed the cell's atoms again at its volume, to 0.003 eV/Å, and found its force constants by perturbation theory, at 500 eV and Γ. They were interpolated to 4×4×4 wavevectors, with the long-ranged forces of the Born charges. A mode's diffusivity sums its couplings to the others by the heat flux, and we gave that sum's delta function a Gaussian's standard deviation of 0.85 meV, which is four spacings of the lower half of the modes. The modes have Bose–Einstein statistics, and the structure is frozen at every temperature. Anharmonicity, the long free paths of sound waves, any electrons' heat and a film's interfaces are left out.", "known_error": "It usually reads low, and it failed its check on films. For about 55 bulk oxide glasses at room temperature, it gave a median 0.8 of the measured value, and 0.65 to 1.1 for eight in ten. About a quarter of those were measured as diffusivities, which we multiplied by our own heat capacities. For 19 oxide and nitride films the median was 0.8 too, but that range was 0.5 to 1.6, and it predicted the changes between one laboratory's films no better than assuming none. In–Zn and In–Ga–Zn oxides read 0.45 to 0.75, and no oxide of Hf or Zr could be checked. Other temperatures are nearly unchecked, and the cold values can be much lower still, as Si₃N₄'s was at 100 K.", "cautions": ["Some of these results are doubtful; see the notes after them."], "at_300_k_w_per_m_k": 0.524, "along_x_y_and_z_at_300_k_w_per_m_k": [0.503, 0.522, 0.547], "by_temperature_w_per_m_k": {"100 K": 0.275, "150 K": 0.372, "200 K": 0.442, "250 K": 0.49, "300 K": 0.524, "400 K": 0.565, "500 K": 0.588, "600 K": 0.602}, "notes_on_the_results": {"cautions": ["In this cell, some interpolated modes away from Γ are imaginary, and are left out."]}}, "dielectric_response": {"method": "Perturbation theory in r²SCAN+rVV10 by our DFT code, on a shifted 2×2×2 mesh, with the ions' part from the harmonic modes at Γ. One soft mode can dominate that part in a cell.", "known_error": "These weren't themselves checked against measurements. In 356 oxide cells both constants were a median 2% above those of a method in VASP, whose static constant erred by about 25% against measured oxides. That one was 1.6 to 1.8 times too high for five of nine films with much La or Zr, and only 0.4 to 0.6 of the four highest measured constants, those of Nb₂O₅, SrTa₂O₆, LaLuO₃ and a bismuth borate.", "electronic_dielectric_constant": 4.66, "static_dielectric_constant": 50.9, "mean_born_charges_e": {"Bi": 3.8, "Nb": 5.58, "O": -2.58, "Pb": 3.14, "Zr": 5.18}}, "run_times": ["r²SCAN+rVV10 relaxation, perturbation theory with a field and Allen–Feldman sums in our DFT code (104 atoms): 966 s on 16 vCPUs (AMD EPYC)."]}